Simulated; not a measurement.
{"fragment": "CH3", "formula": "CH3", "covered_by": "acac*, 3 in the cell, or 1.9 a nm²", "abbreviations": {"acac": "acetylacetonate, C5H7O2"}, "face": "Rh(111)", "about": "Part of a network of reactions for the thermal atomic layer deposition of Rh on itself. The slab was cut from the crystal at rev-vdW-DF2's lattice (a = 3.811 Å), and is 6.6 Å thick, with its lowest 50% of atoms held. In rev-vdW-DF2's tests of this slab with Cl, CO and an adatom, a finer k-mesh than the energies' moved an energy of adsorption by up to 0.01 eV (0.6%), a wider cell (where the site was the same) by 0.04 eV (2.1%), and more held layers by 0.06 eV (3.0%), where the percentages are of those energies' mean size. The clean slab has no moment in rev-vdW-DF2, but r²SCAN+rVV10 has a magnetic state that is 3 meV an atom lower, which isn't used.", "method": "Plane-wave PAW DFT in our DFT code. rev-vdW-DF2 made the structures and vibrations, from starts that learned potentials proposed, and r²SCAN+rVV10, optB88-vdW and RPBE are single points on those structures. optB88-vdW is close kin to rev-vdW-DF2, so their agreement shows little. RPBE has no dispersion, so it binds large fragments too weakly, to the slab and to each other. A star marks what is adsorbed. Energies are electronic, with no zero-point energy unless they say so. PET-MAD ran with D3 dispersion. The slab is Rh100, with its lowest 50 atoms held, in a cell of 1.57 nm² by 25 Å, with a dipole correction. Its k-mesh is 2×2 shifted for structures and 3×3 for energies, which are extrapolated from a Gaussian smearing of 0.2 eV. Each energy had a search for lower electronic states. rev-vdW-DF2's also tested for a magnet, and the other methods have spin only where it found one. In a bond or a structure the slab's atoms are marked (s) and the layer's (l), and z is from the slab's highest atom under the layer alone. Atoms count as bonded within 1.22 times the sum of their covalent radii plus 0.1 Å, and hollows of different stacking aren't told apart. Wavenumbers are with the slab held still, so by the reduced mass the stretch of a bond to one of its atoms is too low, by up to about half where that atom is much the lighter. The layer is held still too, so the stretch of a heavy atom's bond to one of its light atoms can be several times too low. The layer's copies are spectators, and whatever the equation names is added to them. Every structure has that same count, which stay whole on the slab but are arranged anew, and its energy is taken against the layer alone, as its own search arranged it, which needn't be the lowest way. What is added can squeeze the spectators into the rest of a small cell, which can cost more than on a wide face at this coverage. Only a metal atom that is added, bare or in a complex, may bond to spectators, and not if one of its ligands is their like. Any other bond to one counts as another species, and so as another step. Whether such a layer would form, or last at a process's temperature, isn't tested here.", "the_layer_alone_in_rev-vdW-DF2": {"copies_by_their_bonds": {"C to 1 Rh (×3); O to 1 Rh; O to 2 Rh": 3}}, "known_errors": ["Against 9 binding energies of H, O and small molecules on Ru, Rh and Ir, derived from measurements, the mean absolute error was 0.33 eV (29% of the mean size) in rev-vdW-DF2, 0.49 (43%) in r²SCAN+rVV10, 0.33 (29%) in optB88-vdW and 0.29 (25%) in RPBE. In rev-vdW-DF2, all of them were too strong. RPBE's error is mostly that of NH₃ and two alkanes, which it binds too weakly or not at all. In rev-vdW-DF2, 7 differences between them of over 0.2 eV (0.61 on average) were 25% off, and 100% had the right sign. So rev-vdW-DF2 missed our pass mark (0.2 eV and 25%, with differences under 50% off and 85% right in sign). Trends between faces are barely tested. No measured case had a halogen, a precursor or a large ligand, or was on Mo or a compound.", "That check is of clean faces. Among spectators only two values were checked, water's binding among O on Ru and CO's barrier to burning among O on Rh (with 0.44 of a layer, against the measured 0.5), and the mean absolute error was 0.18 eV (20% of the mean size) in rev-vdW-DF2, 0.33 (37%) in r²SCAN+rVV10, 0.18 (21%) in optB88-vdW and 0.27 (30%) in RPBE. These are too few for a pass.", "A lower arrangement may exist. A fragment that is no step's reactant has seldom had such a start.", "Of 161 random states and tops on covered faces, a search twice as long from another seed found one lower by over 0.1 eV for 29 (18%), by 1.12 eV at most, and only a higher one for 25. It found one for 1 of the 2 that had none.", "In 14 random cases with no spin in the narrower cells, VASP's r²SCAN+rVV10 gave the saddles' heights over their two ends within 0.008 eV of this program's on average (1.0% of their mean size), and 0.04 eV at worst."], "search": "The learned potential PET-MAD relaxed 56 starts, and then 32 changes to the lowest. Some were set aside, as a spectator broke up (3 starts); it bonded to a spectator (1 start). Another learned potential relaxed the lowest again. DFT relaxed 4 of the proposed structures.", "reaction": "CH3(g) → CH3*", "its_energy_eV": {"covered": {"rev-vdW-DF2": -2.11, "r²SCAN+rVV10": -2.05, "optB88-vdW": -2.11, "RPBE": -1.37, "range": "0.74 eV, 39% of their mean size (0.06 eV without RPBE)", "signs": "agree"}, "clean": {"rev-vdW-DF2": -2.13, "r²SCAN+rVV10": -2.13, "optB88-vdW": -1.99, "RPBE": -1.41}}, "rise_from_the_clean_face_eV": {"rev-vdW-DF2": 0.03, "r²SCAN+rVV10": 0.09, "optB88-vdW": -0.11, "RPBE": 0.04, "range": "0.20 eV, of values near zero (0.20 eV without RPBE)", "signs": "differ"}, "in_rev-vdW-DF2": {"bonded": "C to 1 Rh", "bonded_on_the_clean_face": "C to 3 Rh", "bonds_to_the_slab_Å": {"C1–Rh(s)": [2.09]}, "own_bonds_Å": {"C1–H2": 1.1, "C1–H3": 1.1, "C1–H4": 1.1}, "bader_charge_e": -0.12, "bader_charges_e": {"C1": -0.15, "H2": 0.01, "H3": 0.02, "H4": 0.01}, "work_function_eV": {"the_layer_alone": 4.37, "with_it": 4.35}, "wavenumbers_cm-1": "106 147 174 453 651 687 1119 1363 1369 2913 3000 3022", "to_the_nearest_spectators_Å": ["H3–H(l) 2.41", "H2–O(l) 2.97", "C1–O(l) 3.06"], "structure_Å": "C1 0.00 0.00 1.99; H2 1.03 -0.17 2.35; H3 -0.43 0.92 2.42; H4 -0.63 -0.86 2.26; Rh(s) -0.02 0.27 -0.07; H(l) 1.49 2.38 2.55; O(l) 2.85 -2.38 1.57; O(l) -3.04 0.31 1.90"}, "notes": ["Some of the clean face's values are from a cell of another width."], "run_times": ["a search for a fragment's layers with the learned potential PET-MAD (226 atoms): 5,466 s on 16 vCPUs (AMD EPYC).", "anneals by molecular dynamics, and relaxations with a learned potential, and not DFT (142 atoms): 129 s on one shared H100.", "relaxations with a learned potential, and not DFT, 2 runs (142 to 146 atoms): 2 to 4 s each on one shared H100.", "rev-vdW-DF2 relaxation of a slab in our DFT code, 8 runs (142 to 146 atoms): 173 to 334 s each on 16 vCPUs (AMD EPYC).", "a run of our DFT code that needed more memory (142 atoms): 953 s on 16 vCPUs (AMD EPYC).", "rev-vdW-DF2 single point on a slab in our DFT code, with a search for lower electronic states (142 atoms): 484 s on 32 vCPUs (AMD EPYC).", "a search for a fragment's poses with the learned potential PET-MAD (104 atoms): 111 s on 16 vCPUs (AMD EPYC).", "a search for a fragment's poses among spectators with the learned potential PET-MAD (146 atoms): 580 s on 16 vCPUs (AMD EPYC).", "rev-vdW-DF2 single point on a slab in our DFT code, with a search for lower electronic states, 3 runs (142 to 146 atoms): 87 to 1,438 s each on 16 vCPUs (AMD EPYC).", "r²SCAN+rVV10 single point on a slab in our DFT code, with a search for lower electronic states, 2 runs (142 to 146 atoms): 516 to 555 s each on 16 vCPUs (AMD EPYC).", "optB88-vdW single point on a slab in our DFT code, with a search for lower electronic states, 2 runs (142 to 146 atoms): 153 to 189 s each on 16 vCPUs (AMD EPYC).", "RPBE single point on a slab in our DFT code, with a search for lower electronic states, 2 runs (142 to 146 atoms): 136 to 143 s each on 16 vCPUs (AMD EPYC).", "rev-vdW-DF2 force constants of an adsorbate by finite differences in our DFT code (146 atoms): 1,149 s on 16 vCPUs (AMD EPYC)."]}